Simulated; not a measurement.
{"material": "amorphous Hf₀.₇Al₀.₃O₁.₈₅ on monolayer MoS₂", "family": "amorphous insulators on monolayer channels", "design": {"channel": "MoS2", "host": "Hf", "guest": "Al", "share": 0.3, "nitrogen": 0}, "what": "one periodic stack of amorphous Hf₀.₇Al₀.₃O₁.₈₅ and monolayer MoS₂, with two interfaces", "formula": "Al12Hf28Mo12H8O78S24", "method": "A stack is periodic, with one perfect trigonal prismatic sheet of 12 formula units between the two faces of a film of the insulator. The film was melted and quenched alone by the learned potential PET-MAD, with every mass set to 25 u, and four hydrogens on each face, which extra anions balance (two H₂O in an oxide). Restraints kept it within 21 Å, the anions apart, and each hydrogen on an anion near its face. That potential, with D3's dispersion, laid the sheet on the film and set the stack's height. Then r²SCAN+rVV10 relaxed its atoms for up to about eight steps at Γ, and r²SCAN at one other k-point lined up the sheet and the film's middle by the potentials at their atoms. The insulator's edges are medians over 6 cells of the glass alone, which PET-MAD quenched and r²SCAN relaxed. They are from PBE0 with 1/ε∞ of exact exchange, in one snapshot of PET-MAD's zero-point and 300 K vibrations. The sheet is cut from the 2H crystal, as r²SCAN+rVV10 relaxes that. Its edges are the free sheet's in HSE06, each moved as spin–orbit coupling moves r²SCAN's. The code is our DFT code, but for the crystal, the spin–orbit shifts and the glass's ε∞, which are VASP's.", "check_against_measurements": {"summary": "This method failed its check, against 20 barriers for holes by photoemission on MoS₂ and WS₂ of one or more layers. A change of insulator was 1.31 eV off (root mean square), where 0.5 was allowed and predicting no change gives 1.28. The values were 1.0 eV off, and the worst, one each of TiO₂ and ZnO, 2.5 eV. Three changes of channel on silica were 0.95 eV off, against 0.57. Six conduction edges by internal photoemission were from 0.4 eV too low to 1.4 eV too high. These figures are from before hydrogen was tethered to the anions in the melt. The channel's gap, which the barrier for electrons subtracts, is unchecked, as are the density, the permittivity and the bonds.", "properties": {}}, "caveats": ["The barriers rest on the dipoles of the film's faces, which the potential and the assumed amount of hydrogen set, and the standard errors leave that out. The potential feels no long-range field, and nothing keeps a film unpolarised. So a stack's barriers are for the film's middle, between faces whose own can differ by 2 eV. An insulator that is grown on a sheet may meet it quite differently, and its screening of the sheet's gap isn't included.", "A stack has a gap if r²SCAN gives it over 0.3 eV at its one k-point. The others are averaged in, and the mean is unsound if they are the majority.", "By our own rule, a cell is partly crystallised if its cations' strongest Bragg peak is over half a perfect crystal's. Glassy ones have 0.15 to 0.4 of it, and some lie between.", "The hybrid's gaps of these glasses can miss those of real films by about 2 eV either way. Silica's is 9.9 eV against a measured 8.9 (Afanas'ev and Stesmans, 2000).", "The quick quench leaves defects in some films, such as molecules of water, or silicon with under four anions."], "against_photoemission": "This very pair wasn't compared. In the check's Hf₀.₆₄Al₀.₃₆O₁.₈₂ on multilayer MoS₂, the barrier for holes is 0.34 eV below one group's measured value. This design may miss by another amount.", "this_stack": {"electron_barrier_ev": 1.899, "hole_barrier_ev": 2.389, "r2scan_gap_at_one_k_point_ev": 2.126}, "mean_of_all_stacks": {"electron_barrier_ev": 2.3, "hole_barrier_ev": 1.988, "percent_with_a_gap": 100.0}, "partly_crystallised": false, "strongest_bragg_peak_of_the_cations": 0.275, "closest_pair_across_without_hydrogen": {"atoms": "S–O", "angstrom": 2.89}, "hydrogens_on_no_anion": 0, "oxygens_with_two_or_more_hydrogens": 0, "quench_ps": 13.8, "structure_from_learned_potential": {"lattice_angstrom": [[11.0, 0.0, 0.0], [-5.5, 9.526, 0.0], [0.0, 0.0, 26.727]], "sites_fractional": [["Mo", 0.1729, 0.6671, 0.0558], ["S", 0.8372, 0.3328, 0.9984], ["S", 0.8385, 0.3346, 0.1148], ["Mo", 0.3386, 0.0004, 0.0568], ["S", 0.005, 0.6666, 0.9978], ["S", 0.0075, 0.6675, 0.1133], ["Mo", 0.1723, 0.1674, 0.0568], ["S", 0.8376, 0.8334, 0.9983], ["S", 0.8395, 0.8342, 0.1142], ["Mo", 0.3383, 0.5006, 0.0568], ["S", 0.0052, 0.1672, 0.9987], ["S", 0.0039, 0.1678, 0.1141], ["Mo", 0.5045, 0.8337, 0.0571], ["S", 0.1722, 0.4999, 0.9982], ["S", 0.1716, 0.5012, 0.1144], ["Mo", 0.5046, 0.3335, 0.0569], ["S", 0.173, 0.0013, 0.9984], ["S", 0.171, 0.9999, 0.1148], ["Mo", 0.671, 0.6668, 0.0568], ["S", 0.3388, 0.3343, 0.9988], ["S", 0.3384, 0.3345, 0.115], ["Mo", 0.8371, 0.0001, 0.0565], ["S", 0.5046, 0.6675, 0.9988], ["S", 0.5049, 0.6673, 0.1152], ["Mo", 0.6711, 0.1668, 0.057], ["S", 0.3399, 0.8352, 0.9984], ["S", 0.3374, 0.8333, 0.1147], ["Mo", 0.8381, 0.4999, 0.0564], ["S", 0.505, 0.1672, 0.9989], ["S", 0.5045, 0.1673, 0.1151], ["Mo", 0.0056, 0.8338, 0.0561], ["S", 0.6707, 0.4999, 0.9986], ["S", 0.6714, 0.5003, 0.1147], ["Mo", 0.0047, 0.3345, 0.0564], ["S", 0.67, 0.9999, 0.9988], ["S", 0.6715, 0.0004, 0.1152], ["O", 0.7574, 0.9106, 0.6558], ["O", 0.4943, 0.319, 0.5691], ["O", 0.7577, 0.6016, 0.6244], ["O", 0.1825, 0.2953, 0.5074], ["O", 0.2418, 0.514, 0.4598], ["Hf", 0.2128, 0.6528, 0.4184], ["Hf", 0.3008, 0.4005, 0.6514], ["Al", 0.5223, 0.3987, 0.3106], ["O", 0.843, 0.3354, 0.3309], ["Hf", 0.1418, 0.5802, 0.6632], ["O", 0.5943, 0.5313, 0.2657], ["Al", 0.1152, 0.8291, 0.7165], ["O", 0.6508, 0.4018, 0.3569], ["O", 0.1339, 0.282, 0.3948], ["O", 0.8543, 0.2253, 0.6587], ["Hf", 0.8791, 0.1311, 0.8168], ["O", 0.8579, 0.2845, 0.4472], ["O", 0.7101, 0.7666, 0.5518], ["Al", 0.8046, 0.9104, 0.5923], ["O", 0.3487, 0.2613, 0.32], ["O", 0.7898, 0.11, 0.7407], ["O", 0.9872, 0.975, 0.5913], ["O", 0.0522, 0.124, 0.2229], ["Hf", 0.9447, 0.2725, 0.3801], ["O", 0.6178, 0.9082, 0.4799], ["O", 0.8384, 0.1087, 0.8876], ["O", 0.9155, 0.5143, 0.6666], ["O", 0.1626, 0.4498, 0.6119], ["Hf", 0.5101, 0.2923, 0.7408], ["O", 0.6781, 0.8355, 0.3683], ["O", 0.1258, 0.0346, 0.3876], ["O", 0.9286, 0.1284, 0.3274], ["O", 0.1927, 0.0126, 0.7251], ["O", 0.0781, 0.2527, 0.8084], ["Hf", 0.1184, 0.0277, 0.6527], ["Hf", 0.1658, 0.1736, 0.7642], ["O", 0.6743, 0.1763, 0.5193], ["O", 0.0244, 0.1071, 0.6954], ["O", 0.009, 0.7849, 0.5048], ["Hf", 0.8109, 0.098, 0.4918], ["Hf", 0.5865, 0.53, 0.5715], ["Al", 0.8865, 0.5616, 0.6057], ["O", 0.8757, 0.6361, 0.3083], ["Hf", 0.8558, 0.3501, 0.7213], ["O", 0.6326, 0.9759, 0.8096], ["O", 0.0646, 0.6631, 0.5909], ["O", 0.4271, 0.9455, 0.5537], ["O", 0.5615, 0.1503, 0.7426], ["O", 0.807, 0.525, 0.4324], ["Hf", 0.5446, 0.7296, 0.6781], ["O", 0.2672, 0.6687, 0.5415], ["O", 0.3617, 0.2421, 0.7894], ["O", 0.9534, 0.9967, 0.7937], ["O", 0.3317, 0.5992, 0.6846], ["O", 0.853, 0.3113, 0.799], ["O", 0.5002, 0.5515, 0.6363], ["O", 0.3011, 0.0341, 0.6234], ["Hf", 0.8165, 0.641, 0.7025], ["O", 0.7507, 0.1375, 0.2502], ["Al", 0.2452, 0.3608, 0.4471], ["Hf", 0.807, 0.7407, 0.489], ["O", 0.9434, 0.2707, 0.5424], ["O", 0.6676, 0.6846, 0.7206], ["O", 0.5806, 0.3011, 0.4704], ["O", 0.2107, 0.2152, 0.6066], ["Hf", 0.5879, 0.9533, 0.4007], ["Hf", 0.1403, 0.4512, 0.5341], ["O", 0.9415, 0.0142, 0.4982], ["O", 0.8717, 0.6698, 0.2016], ["Al", 0.4506, 0.2083, 0.6199], ["O", 0.7482, 0.8528, 0.2251], ["Hf", 0.1248, 0.1068, 0.5367], ["Hf", 0.7947, 0.3964, 0.4932], ["Hf", 0.1117, 0.8813, 0.437], ["O", 0.5006, 0.5168, 0.3623], ["Hf", 0.4598, 0.0965, 0.4978], ["Al", 0.6871, 0.2062, 0.3013], ["O", 0.8185, 0.0632, 0.4144], ["O", 0.5194, 0.8999, 0.7005], ["O", 0.4647, 0.0167, 0.4353], ["O", 0.9944, 0.821, 0.6682], ["Hf", 0.8982, 0.9538, 0.3704], ["Hf", 0.582, 0.4401, 0.4196], ["O", 0.7415, 0.5546, 0.5212], ["O", 0.4202, 0.7373, 0.3961], ["O", 0.3618, 0.3075, 0.4265], ["O", 0.248, 0.0553, 0.4972], ["Hf", 0.766, 0.2087, 0.5913], ["O", 0.8962, 0.8894, 0.3022], ["Hf", 0.8734, 0.0303, 0.257], ["O", 0.2331, 0.792, 0.6797], ["O", 0.9044, 0.8213, 0.4223], ["Al", 0.2487, 0.213, 0.3723], ["O", 0.9763, 0.7054, 0.7516], ["Hf", 0.4801, 0.7722, 0.5372], ["O", 0.4483, 0.5738, 0.5378], ["Hf", 0.8857, 0.5298, 0.3618], ["O", 0.5865, 0.2734, 0.2734], ["O", 0.0573, 0.49, 0.3806], ["O", 0.7206, 0.4383, 0.7342], ["O", 0.4955, 0.8009, 0.6113], ["O", 0.4431, 0.2958, 0.6728], ["O", 0.057, 0.4554, 0.7217], ["O", 0.6124, 0.0684, 0.3434], ["Al", 0.5466, 0.6735, 0.3899], ["Hf", 0.4154, 0.9288, 0.6325], ["Al", 0.6016, 0.0192, 0.7491], ["O", 0.8074, 0.4023, 0.5729], ["O", 0.2533, 0.3332, 0.7178], ["O", 0.7522, 0.0251, 0.5682], ["Al", 0.121, 0.7058, 0.5265], ["O", 0.6212, 0.6372, 0.4451], ["Hf", 0.7754, 0.6979, 0.2583], ["O", 0.2259, 0.7938, 0.47], ["O", 0.5701, 0.1389, 0.6277], ["O", 0.0207, 0.529, 0.5006], ["Al", 0.8564, 0.0754, 0.6858], ["O", 0.0868, 0.7304, 0.3892], ["H", 0.1438, 0.1752, 0.238], ["H", 0.9181, 0.6171, 0.2078], ["H", 0.6962, 0.1111, 0.2198], ["H", 0.5784, 0.278, 0.2378], ["H", 0.574, 0.9442, 0.8387], ["H", 0.9088, 0.3941, 0.8188], ["H", 0.8953, 0.1343, 0.9173], ["H", 0.9074, 0.898, 0.7863]]}, "structure_after_r2scan": {"lattice_angstrom": [[11.0, 0.0, 0.0], [-5.5, 9.526, 0.0], [0.0, 0.0, 26.727]], "sites_fractional": [["Mo", 0.1989, 0.7177, 0.0536], ["S", 0.8637, 0.3835, 0.9959], ["S", 0.8658, 0.3853, 0.1129], ["Mo", 0.3649, 0.0506, 0.0544], ["S", 0.0314, 0.7177, 0.9955], ["S", 0.0334, 0.7177, 0.1118], ["Mo", 0.1984, 0.2176, 0.0541], ["S", 0.8646, 0.8843, 0.9962], ["S", 0.8659, 0.8834, 0.1132], ["Mo", 0.3651, 0.5507, 0.0543], ["S", 0.0308, 0.2169, 0.996], ["S", 0.0326, 0.2196, 0.1122], ["Mo", 0.5315, 0.8838, 0.0552], ["S", 0.1989, 0.5508, 0.9955], ["S", 0.1981, 0.5511, 0.1124], ["Mo", 0.5312, 0.384, 0.054], ["S", 0.1985, 0.0507, 0.9959], ["S", 0.1981, 0.0511, 0.1128], ["Mo", 0.6984, 0.7174, 0.0547], ["S", 0.3649, 0.3842, 0.9957], ["S", 0.3648, 0.3839, 0.1127], ["Mo", 0.865, 0.0505, 0.0549], ["S", 0.5321, 0.7183, 0.9964], ["S", 0.5313, 0.7163, 0.1133], ["Mo", 0.6983, 0.2175, 0.0549], ["S", 0.3667, 0.8849, 0.996], ["S", 0.3638, 0.8835, 0.113], ["Mo", 0.8646, 0.551, 0.0542], ["S", 0.532, 0.217, 0.9961], ["S", 0.531, 0.2176, 0.113], ["Mo", 0.0317, 0.8843, 0.0543], ["S", 0.698, 0.5513, 0.9958], ["S", 0.6969, 0.5494, 0.1124], ["Mo", 0.0315, 0.3848, 0.0538], ["S", 0.6974, 0.05, 0.9971], ["S", 0.6988, 0.0511, 0.1138], ["O", 0.7493, 0.8975, 0.6564], ["O", 0.4891, 0.3052, 0.5711], ["O", 0.7537, 0.5884, 0.6251], ["O", 0.1753, 0.2782, 0.5087], ["O", 0.2372, 0.4946, 0.4602], ["Hf", 0.1984, 0.6326, 0.4224], ["Hf", 0.2961, 0.387, 0.6507], ["Al", 0.5135, 0.3838, 0.3119], ["O", 0.8321, 0.32, 0.3316], ["Hf", 0.1381, 0.5665, 0.6638], ["O", 0.587, 0.5165, 0.2676], ["Al", 0.1088, 0.8139, 0.7174], ["O", 0.6423, 0.3876, 0.3579], ["O", 0.1237, 0.2627, 0.3955], ["O", 0.8516, 0.2142, 0.6587], ["Hf", 0.8741, 0.1229, 0.8174], ["O", 0.8499, 0.2703, 0.4473], ["O", 0.6998, 0.7537, 0.5531], ["Al", 0.7982, 0.8974, 0.5932], ["O", 0.3394, 0.246, 0.3197], ["O", 0.7821, 0.1012, 0.7407], ["O", 0.9798, 0.9586, 0.5925], ["O", 0.019, 0.0982, 0.2159], ["Hf", 0.935, 0.2566, 0.3797], ["O", 0.614, 0.8954, 0.4813], ["O", 0.8448, 0.1117, 0.8885], ["O", 0.9128, 0.5018, 0.6665], ["O", 0.1592, 0.4378, 0.6117], ["Hf", 0.5018, 0.2762, 0.7423], ["O", 0.6688, 0.8166, 0.3704], ["O", 0.1172, 0.0176, 0.387], ["O", 0.9165, 0.1112, 0.3273], ["O", 0.1837, 0.997, 0.7263], ["O", 0.0712, 0.2447, 0.807], ["Hf", 0.1111, 0.0129, 0.6539], ["Hf", 0.1574, 0.1608, 0.7646], ["O", 0.6689, 0.1637, 0.5201], ["O", 0.0141, 0.0893, 0.6965], ["O", 0.0025, 0.7725, 0.5056], ["Hf", 0.8058, 0.0859, 0.4922], ["Hf", 0.5814, 0.5156, 0.5724], ["Al", 0.8843, 0.5518, 0.6058], ["O", 0.8671, 0.6221, 0.3102], ["Hf", 0.8537, 0.3389, 0.7212], ["O", 0.6302, 0.9626, 0.8103], ["O", 0.062, 0.6489, 0.5901], ["O", 0.4241, 0.9334, 0.555], ["O", 0.5408, 0.1265, 0.7448], ["O", 0.7981, 0.5112, 0.4334], ["Hf", 0.5385, 0.7148, 0.6792], ["O", 0.2641, 0.6571, 0.5397], ["O", 0.3524, 0.231, 0.7901], ["O", 0.947, 0.9867, 0.7952], ["O", 0.3263, 0.5839, 0.6852], ["O", 0.8422, 0.2994, 0.7993], ["O", 0.4975, 0.5379, 0.6376], ["O", 0.2955, 0.02, 0.6253], ["Hf", 0.8106, 0.6259, 0.703], ["O", 0.7383, 0.1221, 0.251], ["Al", 0.2363, 0.3396, 0.4477], ["Hf", 0.8001, 0.7297, 0.4898], ["O", 0.9383, 0.2636, 0.5411], ["O", 0.6644, 0.6731, 0.7214], ["O", 0.5752, 0.2896, 0.4726], ["O", 0.2029, 0.1993, 0.6074], ["Hf", 0.5799, 0.9359, 0.4019], ["Hf", 0.1379, 0.4391, 0.5338], ["O", 0.9353, 1.0, 0.499], ["O", 0.8693, 0.6625, 0.202], ["Al", 0.4451, 0.1934, 0.6216], ["O", 0.7288, 0.8305, 0.2275], ["Hf", 0.1184, 0.0908, 0.5379], ["Hf", 0.7906, 0.3843, 0.4933], ["Hf", 0.1032, 0.867, 0.4372], ["O", 0.4903, 0.4999, 0.3641], ["Hf", 0.4547, 0.0843, 0.4988], ["Al", 0.6766, 0.1889, 0.3024], ["O", 0.8108, 0.0482, 0.415], ["O", 0.514, 0.8858, 0.7016], ["O", 0.4646, 0.0081, 0.4365], ["O", 0.9891, 0.805, 0.6686], ["Hf", 0.8885, 0.9379, 0.3704], ["Hf", 0.5741, 0.425, 0.4207], ["O", 0.7379, 0.5444, 0.5226], ["O", 0.4096, 0.7216, 0.3995], ["O", 0.3526, 0.2864, 0.4267], ["O", 0.2424, 0.0421, 0.4981], ["Hf", 0.7609, 0.198, 0.5916], ["O", 0.8855, 0.8732, 0.3024], ["Hf", 0.8538, 0.0094, 0.2572], ["O", 0.2271, 0.7771, 0.6806], ["O", 0.8956, 0.8074, 0.4232], ["Al", 0.2395, 0.1962, 0.3719], ["O", 0.9697, 0.6882, 0.752], ["Hf", 0.476, 0.758, 0.5382], ["O", 0.4381, 0.5563, 0.5403], ["Hf", 0.8778, 0.5153, 0.3629], ["O", 0.5702, 0.2505, 0.2759], ["O", 0.0487, 0.473, 0.3814], ["O", 0.7131, 0.4203, 0.7331], ["O", 0.4876, 0.7851, 0.6123], ["O", 0.4368, 0.2804, 0.6743], ["O", 0.0539, 0.4422, 0.7225], ["O", 0.608, 0.0499, 0.3441], ["Al", 0.5341, 0.656, 0.392], ["Hf", 0.4117, 0.9162, 0.6337], ["Al", 0.5941, 0.0052, 0.7504], ["O", 0.8064, 0.3927, 0.5729], ["O", 0.2423, 0.3155, 0.7161], ["O", 0.7527, 0.0172, 0.5692], ["Al", 0.1179, 0.6966, 0.5262], ["O", 0.6121, 0.6213, 0.447], ["Hf", 0.7674, 0.6819, 0.2588], ["O", 0.2229, 0.7875, 0.4702], ["O", 0.5665, 0.1266, 0.6291], ["O", 0.0234, 0.5228, 0.4964], ["Al", 0.8484, 0.0625, 0.6863], ["O", 0.0745, 0.7111, 0.3917], ["H", 0.1169, 0.1584, 0.2233], ["H", 0.9137, 0.6065, 0.2045], ["H", 0.71, 0.1296, 0.2174], ["H", 0.5009, 0.196, 0.2509], ["H", 0.5714, 0.9224, 0.8391], ["H", 0.8828, 0.3791, 0.8215], ["H", 0.9047, 0.1456, 0.9175], ["H", 0.9021, 0.8874, 0.7887]]}, "definitions": "The barrier for holes is the channel's valence edge less the insulator's, and that for electrons is the insulator's conduction edge less the channel's. By our own rule, the glass's valence edge passes over one filled level for every 20 anions, which in oxides usually puts it 0.2 to 0.7 eV under the highest, and with nitrogen can put it further. Its conduction edge passes over up to as many empty levels that are spread over fewer than ten atoms.", "run_times": ["r²SCAN and HSE06 on the channel in our DFT code, 2 runs (3 to 12 atoms): 8 to 30 s each on 16 vCPUs (AMD EPYC, Intel Xeon).", "melt, quench and vibrations of the glass with PET-MAD, 6 runs (114 atoms): 2,317 to 2,909 s each on 4 vCPUs (AMD EPYC).", "r²SCAN relaxation of the glass in our DFT code, 6 runs (114 atoms): 196 to 564 s each on 16 vCPUs (AMD EPYC, Intel Xeon).", "levels of the glass in our DFT code, once with HSE06 and twice with dielectric-dependent PBE0, 6 runs (114 atoms): 466 to 752 s each on 16 vCPUs (AMD EPYC).", "melt and quench of the film with PET-MAD, 16 runs (126 atoms): 945 to 2,497 s each on 4 vCPUs (AMD EPYC, Intel Xeon).", "relaxation of the sheet on the film with PET-MAD and D3, 16 runs (162 atoms): 515 to 1,182 s each on 4 vCPUs (AMD EPYC).", "r²SCAN+rVV10 relaxation of the stack in our DFT code, 16 runs (162 atoms): 81 to 171 s each on 16 vCPUs (AMD EPYC, Intel Xeon)."]}